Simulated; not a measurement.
{"formula": "Rb5NaAs2", "space_group": "P6_3/mmc", "property": "effective masses", "method": {"name": "r²SCAN+rVV10 without spin–orbit coupling or phonons, as the bare bands' conductivity masses, averaged over each edge's carriers at 300 K", "program": "The DFT code and BoltzTraP2 26.3.1"}, "notes": ["A carrier's mass is the harmonic mean over directions.", "The distance to the next band is the least at one k-point, among the states within 0.1 eV of the edge."], "caution": "Some of these results are doubtful; see the notes after them.", "values": {"electron_mass_mₑ": 0.16, "electron_masses_by_direction_mₑ": {"in the ab plane": 0.17, "along c": 0.14}, "electron_density_of_states_mass_mₑ": 0.15, "effective_density_of_conduction_states_at_300_K_per_cm3": 1.4e+18, "conduction_bottom_at": "Γ", "distance_to_the_next_conduction_band_eV": 0.76, "hole_mass_mₑ": 3.8, "hole_masses_by_direction_mₑ": {"in the ab plane": 4.4, "along c": 3.0}, "hole_density_of_states_mass_mₑ": 8.3, "effective_density_of_valence_states_at_300_K_per_cm3": 5.9e+20, "valence_top_at": "M", "distance_to_the_next_valence_band_eV": 0.0}, "structure": {"cell": {"a": 6.074, "c": 20.673}, "sites": [["Rb", "2c", "1/3", "2/3", 0.25], ["Rb", "4e", 0, 0, 0.1237], ["Rb", "4f", "1/3", "2/3", 0.0519], ["Na", "2d", "1/3", "2/3", 0.75], ["As", "4f", "1/3", "2/3", 0.6177]], "relaxed_in": "r²SCAN+rVV10", "starting_structure": "a calculated one from the Alexandria database"}, "ground_state": {"method": "r²SCAN+rVV10", "program": "dft", "energy_above_hull_meV_per_atom": 39, "magnetic_order": "none"}, "notes_on_the_results": {"notes": ["The gap of these bands, 0.19 eV, is well under HSE06's with spin–orbit coupling, 0.41, so a light band's mass is probably too light.", "The remaining notes are on the crystal's structure and ground state.", "In r²SCAN+rVV10, a gap as narrow as this crystal's is often half the real one, or less."], "on_the_method": {"known_error": "We have no test on bands as narrow as its holes', whose masses depend strongly on the functional, and whose real carriers often hop as small polarons."}}, "run_times": {"this_property": ["r²SCAN+rVV10 single point with band energies, 6 runs (16 atoms, 50 k-points): from 6 s (bands at 16 k-points) to 55 s (bands at 320 k-points) on 16 vCPUs, summing to 2.9 min.", "BoltzTraP2, band interpolation and Boltzmann transport (16 atoms, 12 bands, 375 irreducible k-points): 8 s on 4 vCPUs (Intel Xeon).", "Together these used 46 vCPU-minutes."]}}